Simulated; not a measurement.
{"formula": "SrBi2TiO6", "space_group": "R3", "property": "refractive index and optical absorption", "method": {"name": "r²SCAN by independent particles, moved to HSE06's gap, without excitons, local fields, phonons or spin–orbit coupling", "program": "dft", "known_error": "In our tests on 54 crystals with direct gaps over 1.2 eV, it missed the refractive index measured below the gap by 3% on average, while Abbe numbers were about a quarter too high, and absorption near the edge was often only half the measured."}, "notes": ["If p, d or f levels of Bi form a band edge, spin–orbit coupling mixes them, which can brighten a weak or forbidden transition, though not one that parity forbids.", "The onsets share the error of HSE06's gap. In our tests on 25 oxides of early transition metals to which it gave 2 to 4 eV, HSE06 missed the measured gap, mostly an edge of absorption, by 0.4 eV on average, and was usually too wide.", "Coordinates of k are in the reciprocal axes of the conventional cell.", "The remaining notes are on the crystal's structure and ground state.", "With spin–orbit coupling a gap in r²SCAN is usually too narrow, so it needn't be nearer the real one than the gap without."], "caution": "Some of these results are doubtful; see the notes after them.", "values": {"refractive_index_at_long_wavelengths": 2.31, "electronic_permittivity": 5.34, "refractive_index_at_589_nm": 2.42, "refractive_index_at_589_nm_by_polarisation": {"across c": 2.47, "along c": 2.32}, "birefringence_at_long_wavelengths": 0.121, "birefringence_at_589_nm": 0.15, "abbe_number": 17, "onset_of_direct_absorption_at_1_per_μm_eV": 4.08, "onset_above_band_gap_eV": 0.11, "onset_of_direct_absorption_at_10_per_μm_eV": 4.09, "direct_absorption_at_589_nm_per_μm": 0, "efficiency_of_an_ideal_solar_cell_0.5_μm_thick_by_direct_absorption_percent": 0.0}, "structure": {"cell": {"a": 5.907, "c": 14.801}, "sites": [["Sr", "3a", 0, 0, 0], ["Bi", "3a", 0, 0, 0.2251], ["Bi", "3a", 0, 0, 0.7203], ["Ti", "3a", 0, 0, 0.5098], ["O", "9b", 0.0791, 0.6718, 0.2797], ["O", "9b", 0.0882, 0.3498, 0.1209]], "relaxed_in": "r²SCAN", "starting_structure": "a calculated one from the Alexandria database"}, "ground_state": {"method": "r²SCAN", "program": "dft", "energy_above_hull_meV_per_atom": 130, "magnetic_order": "none"}, "notes_on_the_results": {"notes": ["Every transition is moved up by 0.75 eV, which makes the least direct gap 4.08 eV, as in HSE06. The band gap in HSE06 is 3.97 eV, and without phonons nothing is absorbed between the two.", "The transition across r²SCAN's least direct gap, at a point near k = (0.18, 0.3, 1.06), is weak: its Kane energy 2|p|²/m is 0.92 eV, as a mean over polarisations (1.4 across c and 0.04 along c). The first transition at that point whose mean Kane energy is 1 eV or more lies 1.69 eV higher. But absorption is strong just above that gap, so the transition across the least direct gap doesn't describe the edge.", "Up to 11 eV, the mean ε₂, smoothed by 0.1 eV, has peaks of 6.0 at 4.3 eV, 8.3 at 5.7 eV and 7.7 at 6.5 eV.", "Spin–orbit coupling, which is left out, narrows the least direct gap by 0.76 eV, and may move the onsets by as much.", "The remaining notes are on the crystal's structure and ground state.", "Without spin–orbit coupling, a wide gap in r²SCAN of an oxide of Bi is typically within about 10% of the measured edge of absorption."]}, "run_times": {"this_property": ["HSE06 single point with band energies (10 atoms, 50 k-points, bands at 8 k-points): 25 s on 16 vCPUs (AMD EPYC).", "r²SCAN single point with independent-particle optics (10 atoms, 5×5×5 k-mesh, 86 bands, k·p interpolation between the k-points): 33 s on 4 vCPUs (AMD EPYC).", "r²SCAN single point with independent-particle optics (10 atoms, 5×5×5 k-mesh, 1 k-point for the optics, 27 empty bands): 15 s on 4 vCPUs (AMD EPYC).", "Together these used 9.9 vCPU-minutes."]}}